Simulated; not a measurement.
{"formula": "PbCrO3", "space_group": "Pm-3m", "property": "magnetic ordering temperature, exchange couplings and magnons", "method": {"name": "r²SCAN linear response, with a classical Monte Carlo", "program": "The DFT code and UppASD 6.0.2"}, "notes": ["The spins are turned slightly, with all the electrons free to relax, and the energy is mapped on E = −Σ J e·e over pairs of unit vectors, so a positive J favours parallel spins.", "The response leaves out the U with which the crystal was relaxed.", "The Curie–Weiss temperature is much rougher than an ordering temperature, and can have the wrong sign where couplings compete.", "A coupling's neighbours are the number of such pairs that an atom of its first site has, on average.", "The values leave out spin–orbit coupling.", "The remaining notes are on the crystal's structure and ground state.", "r²SCAN+U can choose the wrong magnetic order, or give one to a crystal that really has none."], "caution": "Some of these results are doubtful; see the notes after them.", "structure": {"cell": {"a": 3.854}, "sites": [["Pb", "1a", 0, 0, 0], ["Cr", "1b", 0.5, 0.5, 0.5], ["O", "3c", 0, 0.5, 0.5]], "relaxed_in": "r²SCAN+U (U = 1 eV on Cr)", "starting_structure": "a calculated one from the Materials Project"}, "values": {"curie_temperature_K": 245, "mean_field_temperature_K": 313, "curie_weiss_temperature_K": 313, "model_keeps_the_order": true, "magnon_bandwidth_meV": 122, "spin_wave_stiffness_meV_Å2": 233, "exchange_stiffness_pJ_per_m": 3.3, "mean_spins_with_what_they_induce_μB": {"Cr": 2.0}, "chief_couplings": [{"pair": "Cr–Cr", "distance_Å": 3.85, "neighbours": 6, "J_meV": 8.3}, {"pair": "Cr–Cr", "distance_Å": 5.45, "neighbours": 12, "J_meV": 2.7}, {"pair": "Cr–Cr", "distance_Å": 6.68, "neighbours": 8, "J_meV": 1.8}, {"pair": "Cr–Cr", "distance_Å": 7.71, "neighbours": 6, "J_meV": -1.5}, {"pair": "Cr–Cr", "distance_Å": 8.62, "neighbours": 24, "J_meV": -0.22}]}, "measured": ["The measured magnetic order is antiferromagnetic, by magnetic susceptibility, on several single crystals (Chen et al., arXiv:2410.11649, 2024).", "A real order can be non-collinear, or repeat over a longer distance than any of the few arrangements that are calculated.", "Measured: Curie-Weiss temperature -240 K."], "ground_state": {"method": "r²SCAN+U", "program": "dft", "energy_above_hull_meV_per_atom": 137, "magnetic_order": "ferromagnetic"}, "notes_on_the_results": {"notes": ["An oxide or a halide without a gap is often a false metal, whose couplings can be far from the real crystal's.", "In this calculation it is a metal.", "All of one atom's couplings add up to: Cr +80.9 meV. The model fades them out between 12 and 24 Å, and each sum is of the faded ones, though the chief couplings are given whole.", "In the model this order is stable against every small turn, so no spiral, canting or other order lies lower.", "The magnons are from linear spin-wave theory without anisotropy. The higher magnons would be broadened by the electrons' spin flips.", "The response is on a k-mesh of 1,458 points, with a smearing of 0.1 eV.", "A metal's distant couplings converge slowly. In our test on 142 metals of up to 16 atoms, by the force theorem, a k-mesh 1.5 times as fine, with the couplings faded out by 36 Å, changed the mean-field temperature by a median 1%. It changed those stiffnesses and magnon speeds that we would give as values by a median 3%, and one in ten by over 14%, and it reversed the order's stability against small turns in 9 of the metals.", "The remaining notes are on the crystal's structure and ground state.", "The Cr ions lie on a symmetry axis and, by a rough count from the net moment, may have their d level partly filled. Uniform strains that split it led to no clearly lower state, but no run started from a Jahn–Teller distortion that alternates from ion to ion. So r²SCAN+U could have missed a gap that needs such a distortion, or an order of the orbitals or charges.", "The crystal comes out as a metal with its U, which suits insulators: a U favours moments, and an order of charges or orbitals that would open a gap can be missed."]}, "run_times": {"this_property": ["r²SCAN single point (5 atoms, 256 k-points, spin-polarised, light settings): 4 s on 4 vCPUs (AMD EPYC).", "r²SCAN single point with exchange couplings (5 atoms, 1,458 k-points, spin-polarised): 3.0 min on 4 vCPUs (Intel Xeon).", "UppASD, classical Heisenberg Monte Carlo temperature scan with the model's ground state and spin waves (1 spin and 510 couplings per cell, supercells of some thousands of spins): 5.2 min on 2 vCPUs (AMD EPYC).", "Together these used 23 vCPU-minutes."]}}